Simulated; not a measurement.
{"formula": "Eu6ReO12", "space_group": "R-3", "property": "relaxed structure and formation energy", "method": {"name": "r²SCAN", "program": "our DFT code", "known_error": "On oxides and halides in our tests, it missed measured formation enthalpies by 0.07 eV per atom and volumes by 1% on average. Its competing phases and elements may have used any of our builds. Put on one zero, their energies agreed within 0.13 meV per atom in nine of ten, but about one magnetic run in fifty ended in another state."}, "notes": ["A learned potential took the relaxation's first steps, and DFT finished it. No distortion of lower symmetry was looked for, except any that an order of spins or orbitals brings, so the crystal may be unstable against one.", "The values with spin–orbit coupling rest on a further run, with no atom moved and the spins started along c. All the others leave it out. In our tests on six compounds, our DFT code and VASP differed by 0.01 eV per atom on average in the coupling's effect on the formation energy.", "The hull is built from a list of measured and predicted phases of these elements, in the same method. Most of those were relaxed by a learned potential and then loosely by DFT, which in a few left the potential's cell as it was.", "In our tests the cohesive energies of 22 transition metals missed by 0.4 eV per atom on average, and a compound carries its elements' errors in proportion.", "A label such as O1 counts that element's sites, in the structure's order.", "The formation energy is relative to distorted bcc Eu (antiferromagnetic in r²SCAN), hcp Re and O₂ molecules.", "Our list of phases has no other structure of this formula, so none was compared.", "r²SCAN can make the volume of a compound of divalent Eu 5% too small. It also binds trivalent Eu too weakly, by about 0.6 eV for each Eu atom beyond its usual error, in our test against measurement.", "r²SCAN can choose the wrong magnetic order in a metal."], "caution": "Some of these results are doubtful; see the notes after them.", "structure": {"cell": {"a": 9.966, "c": 9.631}, "sites": [["Eu", "18f", 0.0434, 0.2538, 0.6461], ["Re", "3a", 0, 0, 0], ["O", "18f", 0.0329, 0.226, 0.4016], ["O", "18f", 0.0403, 0.1746, 0.8915]], "relaxed_in": "r²SCAN", "before_relaxation": {"source": "a guess, made by putting other elements into another crystal's structure, and relaxing or resizing it with learned potentials", "space_group": "R-3", "cell": {"a": 9.975, "c": 9.585}, "sites": [["Eu", "18f", 0.0438, 0.254, 0.6469], ["Re", "3a", 0, 0, 0], ["O", "18f", 0.0328, 0.2257, 0.401], ["O", "18f", 0.0395, 0.1763, 0.8907]]}}, "values": {"formation_energy_eV_per_atom": -2.948, "energy_above_hull_meV_per_atom": 0, "cohesive_energy_eV_per_atom": 5.83, "band_gap_eV": 0.0, "states_at_fermi_level_per_eV_per_atom": 0.63, "unenhanced_sommerfeld_coefficient_mJ_per_K2_per_mol_of_atoms": 1.48, "density_g_per_cm3": 7.76, "volume_Å3_per_atom": 14.53, "magnetic_order": "ferromagnetic", "kind_of_order_is_decided_in_this_method": true, "net_moment_μB_per_formula_unit": 37.0, "formation_energy_with_spin_orbit_eV_per_atom": -2.964, "band_gap_with_spin_orbit_eV": 0.0, "states_at_fermi_level_with_spin_orbit_per_eV_per_atom": 0.63, "dimensions_of_bonding": 3, "is_polar": false, "nearest_neighbours_Å": {"Re–O": 1.89, "Eu–O": 2.23}, "neighbours": {"Eu": "7 O at 2.23 to 2.73 Å", "Re": "6 O at 1.89 Å [ReO₆ octahedron]", "O1": "4 Eu at 2.23 to 2.37 Å", "O2": "1 Re at 1.89 Å and 3 Eu (1 at 2.49, 1 at 2.56 and 1 at 2.73 Å)"}, "shortest_distances_of_other_pairs_Å": {"Eu–Eu": 3.66, "Eu–Re": 3.66}, "lowest_mixture_of_other_formulas": [{"formula": "Eu2O3", "space_group": "Ia-3", "share_of_atoms": 0.526, "formation_energy_eV_per_atom": -3.137}, {"formula": "Eu2ReO6", "space_group": "P2_12_12_1", "share_of_atoms": 0.474, "formation_energy_eV_per_atom": -2.679, "structure_is_by_analogy": true}], "energy_above_that_mixture_meV_per_atom": -27}, "notes_on_the_results": {"notes": ["The states at the Fermi level are averaged over about 0.1 eV. Its bands overlap so little that this average may be what gives it most of them, so they and the Sommerfeld coefficient are only rough.", "Through its 7 O, Eu shares edges with 8 Eu and 1 Re, and corners with 2 Eu and 1 Re. Through its 6 O, Re shares edges with 6 Eu, and corners with 6 Eu.", "The relaxed crystal is itself among the listed phases, one built by analogy with a form of Ho₆ReO₁₂.", "Its Eu has a moment of about 6 μB, which marks it as trivalent, or nearly so. The real trivalent ion has no moment in its ground state, since its orbital moment, which is left out here, cancels its spin. r²SCAN also puts its one empty majority-spin 4f level at or just above the Fermi level, which closes any real gap or makes it far too narrow.", "Any gap is under 0.05 eV, as the valence and conduction bands touch or nearly do. r²SCAN puts europium's filled 4f states too high, which often closes a gap, and then makes its magnetic order unreliable. In that functional the crystal's electrons nearly fill whole bands, so the real one may well be a semiconductor."]}, "run_times": {"relaxation_and_ground_state": ["The learned potential PET-OMat, first guess at the structure, which DFT may not use (19 atoms): 10 s on 4 vCPUs (AMD EPYC).", "Our DFT code, r²SCAN single point (19 atoms, 54 k-points, spin-polarised): 21 s on 4 vCPUs (AMD EPYC).", "Our DFT code, r²SCAN single point, 15 runs (spin-polarised): from 12 s (19 atoms, 5×5×5 k-mesh, light settings) to 8.1 min (76 atoms, 128 k-points) on 16 vCPUs (Intel Xeon), summing to 19 min.", "Our DFT code, r²SCAN relaxation, 3 runs (spin-polarised): from 42 s (19 atoms, 160 k-points, 5 steps) to 18 min (76 atoms, 128 k-points, 5 steps) on 16 vCPUs (Intel Xeon), summing to 21 min.", "Our DFT code, r²SCAN single point with band energies, 2 runs (19 atoms, 8×8×8 k-mesh, spin-polarised): 26 s (bands at 22 k-points) and 41 s (bands at 156 k-points) on 16 vCPUs (AMD EPYC).", "Our DFT code, r²SCAN single point with density of states (19 atoms, 81 k-points, 648-point k-mesh for the density of states, spin-polarised): 26 s on 16 vCPUs (Intel Xeon).", "Our DFT code, r²SCAN+SOC single point with density of states (19 atoms, 81 k-points, 648-point k-mesh for the density of states): 2.2 min on 16 vCPUs (Intel Xeon).", "Together these used 12 vCPU-hours."]}}